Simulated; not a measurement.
{"formula": "BaCaMg", "space_group": "Imma", "property": "magnetic moments under pressure", "method": {"name": "r²SCAN, from cells of slightly less and more volume with the shape and atoms relaxed, at 0 K", "program": "dft", "known_error": "In our tests of r²SCAN on three strongly magnetic metals, the net moment's fall with pressure was within 12% of the measured one in two of them, but three times too small in YFe₂, and in 29 crystals whose d ln m/d ln V was 1 or more, another meta-GGA found no magnetic order in half, and typically differed by a factor of two in the rest."}, "caution": "The crystal's structure or ground state is in some doubt; see the notes after the results.", "structure": {"cell": {"a": 7.209, "b": 7.432, "c": 9.622}, "sites": [["Ba", "4e", 0, 0.25, 0.6128], ["Ca", "4a", 0, 0, 0], ["Mg", "4c", 0.25, 0.25, 0.25]], "relaxed_in": "r²SCAN", "starting_structure": "a calculated one from the Alexandria database"}, "values": {"log_moment_slope_with_log_volume": -0.02, "hydrostatic_bulk_modulus_GPa": 16.3}, "ground_state": {"method": "r²SCAN", "program": "dft", "energy_above_hull_meV_per_atom": 52, "magnetic_order": "ferrimagnetic", "kind_of_order_is_decided_in_this_method": false}, "notes_on_the_results": {"notes": ["With 2% less and more volume (steps of 0.02 in ln V), and the shape and atoms relaxed, in the same magnetic order, the pressure changes by +0.33 and −0.32 GPa, which is a bulk modulus of 16.3 GPa. Each 1% of volume changes a by 0.39%, b by 0.30% and c by 0.30%.", "The integral of the spin density's size, which is 0.32 μB per atom, changes by −0.01% when squeezed and by −0.07% when stretched, so d ln m/d ln V is −0.02. The net moment changes by −0.003 and +0.001 μB per formula unit.", "The remaining notes are on the crystal's structure and ground state.", "Another structure of this formula, one from Alexandria in space group I4mm, lies 10 meV per atom below the crystal.", "The magnetic order is undecided, since a rougher run with opposed spins, which are slight within the atomic spheres, ended near or below parallel spins and wasn't followed up. DFT often gives a metal weak moments that the real one lacks, so this one's may not be real."]}, "run_times": {"this_property": ["r²SCAN relaxation in a fixed cell, 6 runs (6 atoms, 7×7×7 k-mesh, spin-polarised): from 21 s (1 step) to 73 s (2 steps) on 16 vCPUs (Intel Xeon), summing to 4.2 min."]}}